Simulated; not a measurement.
{"material": "Cu4Al", "space_group": "P2_13 (198)", "method": "Plane-wave PAW DFT in our DFT code, on a perfect, fully ordered crystal, which may really be disordered, or stable only at another pressure or temperature. The main method, r²SCAN, relaxed it at 0 K within its space group, and searched its primitive cell for a lower electronic or magnetic state. Its Fermi surface is in r²SCAN, PBEsol, LAK (the meta-GGA of Lebeda, Aschebrock and Kümmel) and HSE06, all from that structure and any moments, with no further search. Spin–orbit coupling is left out unless it's named. The interpolated bands were cut into sheets at a row of energies, for a thermal mean at 295 K, and Chambers's formula was summed over the electrons' semiclassical orbits on them, without magnetic breakdown. Except in any section on phonons, the scattering isn't calculated. Every state is assumed to have either the same mean free path λ or the same relaxation time, whose size then cancels from the weak-field Hall coefficient.", "definitions": "The Hall tensor R is that of E = (R B) × J, and is negative for electrons. Its mean is a third of its trace. The Hall density is 1/|eR|, from that mean, and counts the carriers only for a single round pocket. ρλ is the resistivity times an equal path, and its mean is that of the mean conductivity. The Hall mobility is the size of the mean R over the mean resistivity, so in an anisotropic metal it mixes directions. It's left out where the anisotropy is extreme, or puts it above the mobility for every choice of axes. The ballistic conductance is per area of the named plane. x lies along a, y in the plane of a and b, and z at right angles to both.", "tests": "Our tests, as shares of a Hall tensor's largest component (or of 0.5e-10 m³/C, if that is more), for assumed scattering: in the main method, finer meshes and sheets moved about 4,000 metals' tensors at 0 K by a median 0.3%, about one in 100 by over 10%, and the worst by 56%. Our own sum over the triangles stands in for the orbits where the usual sheets failed, where ρλ differs over tenfold between directions, or where the tensors at 0 and 295 K lie very far apart. In PBEsol, VASP with BoltzTraP2 repeated 131 cells of up to 8 atoms within a median 2.5% for equal paths and 5% for equal times, though a tenth were over about 20% off, and the worst 73%. The finer settings moved the mean transverse magnetoresistance at 100 T nm by a median 0.3% of itself and up to 20%, where it's over 0.001%. HSE06's k-mesh is twice as coarse as the others', and neither it nor the phonons' meshes were tested.", "lab_check": "Our Hall coefficients missed their lab check, which was fixed beforehand for equal paths. In 15 nonmagnetic compounds at room temperature, two of them silicides and none an aluminide, the main method's differed from the measured ones by a median 59%, with one sign wrong, and 5 of 14 elements' signs were wrong too. For equal times the compounds' differed by 57%, with no sign wrong. With the phonons' own scattering they differed by 39%, with no sign wrong, in the 14 that gave a value. Most of the measurements are of films or were read off figures, and three doubtful ones were left out. Other studies of three of our worst misses, which we looked for only afterwards, differ from those used by up to tenfold and lie nearer to ours, so these figures may overstate our errors up to twofold.", "series": ["The Al–Cu system: Hall coefficients"], "doubts": ["Some of these results are doubtful; see the notes after them."], "with_the_phonons'_scattering": "Its phonons weren't calculated, so its stability is unchecked too.", "Hall_coefficient_at_295_K_for_assumed_scattering_1e-10_m3_C": {"r²SCAN": {"equal_mean_free_paths": 3.17, "equal_relaxation_times": -1.32}, "PBEsol": {"equal_mean_free_paths": 2.99, "equal_relaxation_times": -1.59}, "LAK": {"equal_mean_free_paths": 3.42, "equal_relaxation_times": -1.06}, "HSE06": {"equal_mean_free_paths": 2.99, "equal_relaxation_times": -1.57}}, "its_mean_for_equal_paths": {"sign": "All 4 methods with a value have it positive, though they share that assumption.", "range_across_methods_1e-10_m3_C": 0.43, "as_percent_of_their_mean_size": 14.0, "equal_times_give_the_opposite_sign_in": ["r²SCAN", "PBEsol", "LAK", "HSE06"]}, "by_band_in_r²SCAN_for_equal_paths": {"about": "The bands near the Fermi level, upwards in energy, but for those with next to no part. Two that a screw axis sticks together on a face of the zone count as one.", "bands": [{"percent_of_the_conductivity": 4.5, "part_of_the_mean_Hall_coefficient_1e-10_m3_C": 0.989}, {"percent_of_the_conductivity": 11.8, "part_of_the_mean_Hall_coefficient_1e-10_m3_C": 1.67}, {"percent_of_the_conductivity": 39.2, "part_of_the_mean_Hall_coefficient_1e-10_m3_C": 3.35}, {"percent_of_the_conductivity": 44.5, "part_of_the_mean_Hall_coefficient_1e-10_m3_C": -2.8}, {"percent_of_the_conductivity": 0.0, "part_of_the_mean_Hall_coefficient_1e-10_m3_C": -0.044}]}, "magnetoresistance": {"about": "The rise of the resistivity in a field, in % and to no finer than 0.001, for equal paths. It depends only on the field times the path. A mean is over fields and currents along x, y and z. These values have no lab check.", "transverse_mean": {"r²SCAN": {"100 T nm": 2.3, "1000 T nm": 50.0}, "PBEsol": {"100 T nm": 2.5, "1000 T nm": 53.0}, "LAK": {"100 T nm": 2.2, "1000 T nm": 48.0}, "HSE06": {"100 T nm": 2.3, "1000 T nm": 49.0}}, "longitudinal_mean": {"r²SCAN": {"100 T nm": 1.0, "1000 T nm": 17.0}, "PBEsol": {"100 T nm": 1.1, "1000 T nm": 18.0}, "LAK": {"100 T nm": 0.97, "1000 T nm": 17.0}, "HSE06": {"100 T nm": 0.93, "1000 T nm": 16.0}}}, "Fermi_surface": {"r²SCAN": {"rho_lambda_1e-16_ohm_m2": 17.8, "mean_speed_1e5_m_s": 5.67, "ballistic_conductance_1e15_S_m2": {"(001)": 0.419, "(110)": 0.417, "(111)": 0.427}}, "PBEsol": {"rho_lambda_1e-16_ohm_m2": 17.2, "mean_speed_1e5_m_s": 5.5, "ballistic_conductance_1e15_S_m2": {"(001)": 0.434, "(110)": 0.433, "(111)": 0.444}}, "LAK": {"rho_lambda_1e-16_ohm_m2": 18.6, "mean_speed_1e5_m_s": 5.55, "ballistic_conductance_1e15_S_m2": {"(001)": 0.403, "(110)": 0.399, "(111)": 0.41}}, "HSE06": {"rho_lambda_1e-16_ohm_m2": 17.8, "mean_speed_1e5_m_s": 6.99, "ballistic_conductance_1e15_S_m2": {"(001)": 0.419, "(110)": 0.417, "(111)": 0.427}}}, "at_0_K": {"Hall_coefficient_1e-10_m3_C": {"r²SCAN": {"equal_mean_free_paths": 3.51, "equal_relaxation_times": -1.13}}, "largest_change_of_a_component_with_finer_meshes_and_sheets_in_r²SCAN": {"equal_mean_free_paths": {"1e-10_m3_C": 0.009, "percent_of_the_largest_component": 0.3}, "equal_relaxation_times": {"1e-10_m3_C": 0.007, "percent_of_the_largest_component": 0.6}}}, "copper_calculated_likewise": {"Hall_coefficient_at_295_K_1e-10_m3_C": {"with_the_phonons'_scattering": {"r²SCAN": -0.399, "PBEsol": -0.389, "RPBE": -0.477}, "equal_mean_free_paths": {"r²SCAN": -0.357, "PBEsol": -0.358, "LAK": -0.35, "HSE06": -0.375}, "equal_relaxation_times": {"r²SCAN": -0.452, "PBEsol": -0.453, "LAK": -0.444, "HSE06": -0.472}}, "transverse_magnetoresistance_at_100_T_nm_percent": {"r²SCAN": 0.027, "PBEsol": 0.027, "LAK": 0.027, "HSE06": 0.028}}, "structure_in_r²SCAN": {"conventional_cell": {"lengths_A": [6.2456, 6.2456, 6.2456], "angles_deg": [90.0, 90.0, 90.0]}, "primitive_vectors_A": [[6.2456, 0.0, 0.0], [0.0, 6.2456, 0.0], [0.0, 0.0, 6.2456]], "fractional_sites": [["Cu", 0.0586, 0.0586, 0.0586], ["Cu", 0.4414, 0.9414, 0.5586], ["Cu", 0.9414, 0.5586, 0.4414], ["Cu", 0.5586, 0.4414, 0.9414], ["Cu", 0.0493, 0.8747, 0.7024], ["Cu", 0.4507, 0.1253, 0.2024], ["Cu", 0.9507, 0.3747, 0.7976], ["Cu", 0.5493, 0.6253, 0.2976], ["Cu", 0.7024, 0.0493, 0.8747], ["Cu", 0.2024, 0.4507, 0.1253], ["Cu", 0.7976, 0.9507, 0.3747], ["Cu", 0.2976, 0.5493, 0.6253], ["Cu", 0.8747, 0.7024, 0.0493], ["Cu", 0.1253, 0.2024, 0.4507], ["Cu", 0.3747, 0.7976, 0.9507], ["Cu", 0.6253, 0.2976, 0.5493], ["Al", 0.6898, 0.6898, 0.6898], ["Al", 0.8102, 0.3102, 0.1898], ["Al", 0.3102, 0.1898, 0.8102], ["Al", 0.1898, 0.8102, 0.3102]]}, "notes_on_the_results": {"doubts": ["The mean Hall coefficient's sign depends on the scattering: r²SCAN's for equal paths is the opposite of that for equal times, and so may be wrong."]}, "run_times": ["r²SCAN relaxation of the crystal, with a search for lower electronic states, in our DFT code (20 atoms): 347 s on 32 vCPUs (Intel Xeon).", "r²SCAN Fermi sheets at 295 K, with their orbits in a magnetic field, in our DFT code (20 atoms): 590 s on 16 vCPUs (AMD EPYC 9755).", "r²SCAN Fermi sheets at 0 K, with their orbits in a magnetic field, in our DFT code, 2 runs (20 atoms): 41 to 271 s each on 16 vCPUs (AMD EPYC, Intel Xeon).", "PBEsol Fermi sheets at 295 K, with their orbits in a magnetic field, in our DFT code (20 atoms): 233 s on 16 vCPUs (AMD EPYC).", "LAK Fermi sheets at 295 K, with their orbits in a magnetic field, in our DFT code (20 atoms): 151 s on 16 vCPUs (AMD EPYC).", "HSE06 Fermi sheets at 295 K, with their orbits in a magnetic field, in our DFT code (20 atoms): 305 s on 16 vCPUs (AMD EPYC)."]}